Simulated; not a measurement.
{"formula": "TbNiAl2", "space_group": "Cmcm", "property": "Bader charges", "method": {"name": "r²SCAN, with Bader's analysis of the density", "program": "our DFT code", "known_error": "In our tests on ten compounds of lanthanides with 4f in the core, our DFT code's charge on the lanthanide was 0.03 to 0.08 e higher than VASP's, and no other element's differed by more."}, "notes": ["A Bader charge is not an oxidation state: in a salt it's usually smaller, and in an alloy it also counts how the atoms share the space.", "Our own script averages the atoms' charges, and gives any maximum of the density on a bond between two like atoms of a non-metal or metalloid to those atoms.", "Electrons between the atoms, as in an electride, count as an atom's unless the density has a maximum there.", "The remaining notes are on the crystal's structure and ground state.", "Tb is calculated as trivalent, with its 4f electrons held in the core, so their moment and levels are left out. Its PAW file is pslibrary's, regenerated with an added f projector that was set by agreement with VASP."], "values": {"mean_charges_e": {"Tb": 1.43, "Ni": -3.11, "Al": 0.84}, "mean_basin_volumes_Å3": {"Tb": 17.9, "Ni": 26.4, "Al": 13.4}}, "structure": {"cell": {"a": 4.027, "b": 10.322, "c": 6.843}, "sites": [["Tb", "4c", 0, 0.0588, 0.25], ["Ni", "4c", 0, 0.7839, 0.25], ["Al", "8f", 0, 0.3378, 0.0554]], "relaxed_in": "r²SCAN", "starting_structure": "a calculated one from the Materials Project"}, "ground_state": {"method": "r²SCAN", "program": "our DFT code", "energy_above_hull_meV_per_atom": 0, "magnetic_order_without_4f_moments": "none"}, "run_times": {"this_property": ["Our DFT code, r²SCAN single point with Bader charges (8 atoms, 600 k-points): 40 s on 4 vCPUs (AMD EPYC)."]}}